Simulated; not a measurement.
{"formula": "Ce2UO6", "space_group": "P-3m1", "property": "band gap", "method": {"name": "HSE06, without phonons or spin–orbit coupling", "program": "dft", "known_error": "We have no test on such magnets, and in our tests on four magnetic dioxides of actinides HSE06 missed the measured gap by 0.3 eV on average."}, "notes": ["The least direct gap is taken within one spin.", "HSE06 with spin–orbit coupling isn't set up here for magnets.", "Spin–orbit coupling, which is left out, splits a partly filled f shell, and may change this gap markedly.", "The remaining notes are on the crystal's structure and ground state.", "The ground state's moments on uranium are the spins alone, without the orbital moments that spin–orbit coupling brings. The real moments on uranium, and their order, may be quite different, or they may vanish.", "r²SCAN+U can choose the wrong magnetic order, or give one to a crystal that really has none."], "caution": "The crystal's structure or ground state is in some doubt; see the notes after the results.", "structure": {"cell": {"a": 3.9, "c": 9.314}, "sites": [["Ce", "2d", "1/3", "2/3", 0.334], ["U", "1a", 0, 0, 0], ["O", "2c", 0, 0, 0.2283], ["O", "2d", "1/3", "2/3", 0.0667], ["O", "2d", "1/3", "2/3", 0.5879]], "relaxed_in": "r²SCAN+U (U = 1 eV on Ce and 1 eV on uranium)", "starting_structure": "a calculated one from the Alexandria database"}, "values": {"band_gap_eV": 0.24, "gap_type": "indirect", "valence_top_at": "K", "conduction_bottom_at": "L", "least_direct_gap_eV": 0.28, "least_direct_gap_at": "L", "band_gap_with_spin_orbit_eV": null, "sizes_of_the_largest_moments_within_atomic_spheres_μB": {"U": 0.87, "Ce": 0.5}}, "ground_state": {"method": "r²SCAN+U", "program": "dft", "energy_above_hull_meV_per_atom": 0, "band_gap_eV": 0.0, "band_gap_with_spin_orbit_eV": 0.0, "magnetic_order": "ferromagnetic", "kind_of_order_is_decided_in_this_method": false}, "notes_on_the_results": {"notes": ["Both edges belong to the majority spin.", "The remaining notes are on the crystal's structure and ground state.", "The magnetic order is undecided, since the lowest states are too close to rank with confidence.", "An order of the f orbitals strains the crystal by up to 0.9%, which is averaged out in the structure that is given.", "The crystal comes out as a metal with its U, which suits insulators: a U favours moments, and an order of charges or orbitals that would open a gap can be missed."]}, "run_times": {"this_property": ["HSE06 single point with band energies, 3 runs (9 atoms, 144 k-points, spin-polarised): from 8.5 min (bands at 9 k-points) to 15 min (bands at 5 k-points) on 16 vCPUs (Intel Xeon), summing to 38 min.", "PBEsol+U single point, 2 runs (9 atoms, 30 k-points, spin-polarised): 27 to 62 s each on 4 vCPUs (Intel Xeon).", "PBEsol+U search for the lowest filling of the orbitals (9 atoms, 30 k-points, spin-polarised, light settings): 79 s on 4 vCPUs (Intel Xeon).", "Together these used 10 vCPU-hours."]}}